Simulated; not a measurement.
{"formula": "Mn4(PO4)3", "space_group": "Cc", "property": "effective masses", "method": {"name": "r²SCAN+U without spin–orbit coupling or phonons, as the bare bands' conductivity masses, averaged over each edge's carriers at 300 K", "program": "The DFT code and BoltzTraP2 26.3.1"}, "notes": ["A carrier's mass is the harmonic mean over directions.", "The distance to the next band is the least at one k-point, among the states within 0.1 eV of the edge.", "The masses are averaged over magnetic domains.", "A density-of-states mass is that of one band with both spins which would hold as many carriers.", "The moments are held in their order, which a real crystal may have lost at 300 K. Another order, even of nearly the same energy, can halve or double a heavy mass.", "Values are capped at 50 mₑ. A heavier mass is only rough, and the interpolation's noise can make it far too light.", "These masses can depend strongly on the U, and with the same U two codes differed by a quarter in one of our tests. Real carriers in such a crystal may hop as small polarons, which are left out.", "Coordinates of k are in the reciprocal axes of the conventional cell.", "The remaining notes are on the crystal's structure and ground state.", "In our tests on oxides of divalent Mn or Ni, the gap in r²SCAN with a U was mostly too narrow, by up to 1.8 eV.", "r²SCAN+U can choose the wrong magnetic order, or give one to a crystal that really has none."], "caution": "Some of these results are doubtful; see the notes after them.", "values": {"electron_mass_mₑ": 1.8, "electron_masses_by_direction_mₑ": {"along b": 1.2, "along c": 1.2, "normal to the bc plane": "over 50"}, "electron_density_of_states_mass_mₑ": 2.3, "effective_density_of_conduction_states_at_300_K_per_cm3": 8.9e+19, "conduction_bottom_at": "near k = (0.03, 0.53, 0)", "distance_to_the_next_conduction_band_of_its_spin_eV": 0.12, "distance_to_the_conduction_bottom_of_the_other_spin_eV": 2.61, "hole_mass_mₑ": 5.4, "hole_masses_by_direction_mₑ": {"at 4° from c": 2.0, "at 4° from the normal to the bc plane": 30, "along b": "over 50"}, "hole_density_of_states_mass_mₑ": 6.4, "effective_density_of_valence_states_at_300_K_per_cm3": 4.1e+20, "valence_top_at": "zone-boundary point k = (0.5, 0.5, −0.5)", "distance_to_the_next_valence_band_of_its_spin_eV": 0.0, "distance_to_the_valence_top_of_the_other_spin_eV": 1.14}, "structure": {"cell": {"a": 12.279, "b": 12.614, "c": 6.446, "beta": 115.66}, "sites": [["Mn", "4a", 0, 0.0074, 0], ["Mn", "4a", 0.0177, 0.252, 0.2028], ["Mn", "4a", 0.2342, 0.3462, 0.0739], ["Mn", "4a", 0.3024, 0.1409, 0.8202], ["P", "4a", 0.0162, 0.2054, 0.6985], ["P", "4a", 0.2569, 0.3981, 0.5809], ["P", "4a", 0.2708, 0.1198, 0.297], ["O", "4a", 0.0569, 0.2776, 0.9089], ["O", "4a", 0.1101, 0.1264, 0.6864], ["O", "4a", 0.1344, 0.1114, 0.2434], ["O", "4a", 0.1934, 0.34, 0.3471], ["O", "4a", 0.2009, 0.5082, 0.5573], ["O", "4a", 0.2379, 0.3316, 0.7607], ["O", "4a", 0.2822, 0.1996, 0.1186], ["O", "4a", 0.3174, 0.0155, 0.2559], ["O", "4a", 0.3452, 0.1667, 0.537], ["O", "4a", 0.3958, 0.4088, 0.6527], ["O", "4a", 0.4226, 0.3758, 0.2138], ["O", "4a", 0.4687, 0.2278, 0.979]], "relaxed_in": "r²SCAN+U (U = 1.7 eV on Mn)", "starting_structure": "a calculated one from the Materials Project"}, "ground_state": {"method": "r²SCAN+U", "program": "dft", "energy_above_hull_meV_per_atom": 12, "magnetic_order": "ferrimagnetic", "kind_of_order_is_decided_in_this_method": false}, "notes_on_the_results": {"notes": ["Electrons, whose edge lies at a point near k = (0.03, 0.53, 0): 1.22 mₑ along b, 1.24 along c and 76 normal to the bc plane, with a harmonic mean of 1.83. Their density-of-states mass, that of one band with both spins which would hold as many carriers as all their valleys do, is 2.32 mₑ. At the edge's own wavevector, the next band of its spin lies 0.28 eV higher. Among the states within 0.1 eV of the edge, that vertical distance falls to about 0.12 eV. The other spin's edge lies about 2.61 eV higher.", "Holes, whose edge lies at the zone-boundary point k = (0.5, 0.5, −0.5): 1.99 mₑ at 4° from c, 30.5 at 4° from the normal to the bc plane and 58 along b, with a harmonic mean of 5.44. Their density-of-states mass, that of one band with both spins which would hold as many carriers as all their valleys do, is 6.44 mₑ. At the edge's own wavevector, the next band of its spin lies 0.02 eV lower. Among the states within 0.1 eV of the edge, that vertical distance falls to zero. The other spin's edge lies about 1.14 eV lower.", "The gap of these bands, 0.53 eV, is well under HSE06's, 1.62, but HSE06 can overstate the gaps of such compounds, so either may be the nearer.", "The real crystal may be a metal, without these band edges.", "The remaining notes are on the crystal's structure and ground state.", "The crystal's relaxation moved far from the starting structure.", "The magnetic order is undecided, since the lowest states are too close to rank with confidence."], "on_the_method": {"known_error": "We have no test on magnets or on bands as narrow as its holes', whose masses depend strongly on the functional and the U, and whose real carriers often hop as small polarons."}}, "run_times": {"this_property": ["r²SCAN+U single point with band energies, 7 runs (38 atoms, 90 k-points, spin-polarised): from 2.3 min (bands at 61 k-points) to 5.3 min (bands at 256 k-points) on 16 vCPUs (AMD EPYC), summing to 29 min.", "BoltzTraP2, band interpolation and Boltzmann transport (38 atoms, 8 bands, 569 irreducible k-points): 7 s on 4 vCPUs (AMD EPYC).", "Together these used 7.6 vCPU-hours."]}}